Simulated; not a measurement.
{"formula": "Co2Ti3Nb(PO4)6", "space_group": "R3", "property": "orbital make-up of the electronic states", "method": {"name": "r²SCAN+U (U = 2.3 eV on Co and 1.4 eV on Ti), with Löwdin's projections of the states", "program": "our DFT code", "known_error": "In our tests on eleven compounds of Cr to Ni, VASP's U, which acts on other orbitals than our DFT code's, gave the d states 1 to 9 points more of the valence edge, in one made the lowest empty state another band's, and moved the d states' centre up by up to 0.4 eV and the anion's p down by up to 0.6 in the five where those were compared, while another choice of orbitals often changes a share by 10 to 60% of itself."}, "notes": ["Our DFT code projects the states on free atoms' orbitals, made orthogonal by Löwdin's method, and our own script averages over energy, so counts and shares are approximate.", "A shell's centre is the mean energy of the middle 80% of its filled states, over all its element's atoms, and its marks are the means around their 10% and 90% points. Its count includes its share of the bonds, so a formally empty shell has one too.", "What a shell has below the lowest energy that is counted, as in the 2s bands of N, O and F, is left out, so its count can be short.", "Energies are from the valence-band top, and states are counted down to −12 eV. A shell may have gaps between its marks, so its centre is a mean and needn't be a level. Weight in a distant band can pull a mark far out, and the centre too.", "The U lowers the filled states of the shell that it acts on and raises the empty ones, so these figures depend on its size.", "The shares of the highest filled and the lowest empty state are means over any states that are degenerate with them. Those within 0.3 eV can differ, since a flatter band nearby can outweigh that state.", "The rest of the states lies in shells that aren't named, such as most elements' outer s, or in no orbital, as between the atoms. Most metals' empty p shells aren't projected on, so their neighbours' counts and shares take in part of that weight.", "The remaining notes are on the crystal's structure and ground state.", "In our tests on oxides, the gap in r²SCAN with a U missed measured ones by 0.5 eV on average, and was about as often too wide as too narrow.", "r²SCAN+U can choose the wrong magnetic order, or give one to a crystal that really has none."], "caution": "The crystal's structure or ground state is in some doubt; see the notes after the results.", "values": {"filled_shells": {"Co 3d": {"electrons_per_atom": 7.4, "centre_eV": -3.1, "lower_mark_eV": -6.1, "upper_mark_eV": -0.9}, "Ti 3d": {"electrons_per_atom": 2.0, "centre_eV": -4.74, "lower_mark_eV": -9.1, "upper_mark_eV": -0.1}, "Nb 4d": {"electrons_per_atom": 2.7, "centre_eV": -6.8, "lower_mark_eV": -10.7, "upper_mark_eV": -1.9}, "P 3p": {"electrons_per_atom": 1.0, "centre_eV": -7.79, "lower_mark_eV": -9.1, "upper_mark_eV": -4.9}, "O 2p": {"electrons_per_atom": 5.0, "centre_eV": -5.55, "lower_mark_eV": -9.1, "upper_mark_eV": -3.2}}, "shares_within_0.3_eV_of_the_valence_band_top_percent": {"Ti 3d": 73, "O 2p": 11, "Co 3d": 9, "Nb 4d": 2, "P 3p": 1, "the rest": 4}, "shares_within_0.3_eV_of_the_conduction_band_bottom_percent": {"Ti 3d": 71, "O 2p": 13, "Nb 4d": 9, "P 3p": 2, "Co 3d": 1, "the rest": 4}, "shares_of_the_highest_filled_state_percent": {"Ti 3d": 81, "O 2p": 12, "Co 3d": 2, "P 3p": 1, "Nb 4d": 1, "the rest": 3}, "shares_of_the_lowest_empty_state_percent": {"Ti 3d": 65, "O 2p": 13, "Nb 4d": 12, "Co 3d": 4, "P 3p": 1, "the rest": 4}}, "structure": {"cell": {"a": 8.703, "c": 20.484}, "sites": [["Co", "3a", 0, 0, -0.0095], ["Co", "3a", 0, 0, 0.4941], ["Ti", "3a", 0, 0, 0.136], ["Ti", "3a", 0, 0, 0.3557], ["Ti", "3a", 0, 0, 0.6352], ["Nb", "3a", 0, 0, 0.8556], ["P", "9b", 0.0032, 0.2968, 0.7435], ["P", "9b", 0.007, 0.7155, 0.2449], ["O", "9b", -0.0091, 0.8104, 0.1846], ["O", "9b", 0.0132, 0.1957, 0.8043], ["O", "9b", 0.0063, 0.8075, 0.3069], ["O", "9b", 0.0213, 0.191, 0.4207], ["O", "9b", 0.0146, 0.8242, 0.9159], ["O", "9b", 0.1342, 0.4688, 0.3491], ["O", "9b", 0.167, 0.4848, 0.7396], ["O", "9b", 0.171, 0.6961, 0.235]], "relaxed_in": "r²SCAN+U (U = 2.3 eV on Co and 1.4 eV on Ti)", "starting_structure": "a calculated one from the Materials Project"}, "ground_state": {"method": "r²SCAN+U", "program": "our DFT code", "energy_above_hull_meV_per_atom": 42, "magnetic_order": "antiferromagnetic", "kind_of_order_is_decided_in_this_method": false}, "notes_on_the_results": {"notes": ["The remaining notes are on the crystal's structure and ground state.", "The lowest calculated mixture of competing phases rests on the fitted energy of Co, with which that metal's compounds are usually off by 0.1 eV for each of its atoms, and seldom by over 0.3. Alloys and other metal-rich compounds of Co are left out in r²SCAN+U, and one of them might lower the mixture.", "The magnetic order is undecided, since the lowest states are too close to rank with confidence.", "The electrons with a U may settle in several states, and this is the lowest that a search found in this cell."]}, "run_times": {"this_property": ["Our DFT code, r²SCAN+U single point with density of states (72 atoms, 4×4×4 k-mesh, 8×8×8 k-mesh for the density of states, spin-polarised): 14 min on 16 vCPUs (AMD EPYC)."]}}